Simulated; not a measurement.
{"formula": "Au2Bi2Sb", "space_group": "R-3m", "property": "Mössbauer parameters", "of": {"nucleus": "197Au"}, "method": {"name": "r²SCAN+rVV10", "program": "dft", "known_error": "Those of linear gold(I) were 11 to 38% too small, and those of square-planar gold(III) up to 1.9 mm/s off, most of all where the measured one is near zero."}, "notes": ["Spin–orbit coupling is left out, which can move the gradients at and beside Au, Bi and Sb. In our tests it moved some heavy elements' by next to nothing, and Bi's in Bi₂Se₃ by over half.", "The line was fitted to shifts from −1.47 to +2.45 mm/s, so one outside that range may be further off."], "structure": {"cell": {"a": 4.187, "c": 25.252}, "sites": [["Au", "6c", 0, 0, 0.393], ["Bi", "6c", 0, 0, 0.2106], ["Sb", "3a", 0, 0, 0]], "relaxed_in": "r²SCAN+rVV10", "starting_structure": "a calculated one from the Alexandria database"}, "values": {"sites": {"Au": {"isomer_shift_mm_per_s": null, "quadrupole_splitting_mm_per_s": 0.45, "Vzz_1e21_V_per_m2": 4.26, "asymmetry": 0, "Vzz_axis": "along c"}}}, "ground_state": {"method": "r²SCAN+rVV10", "program": "dft", "energy_above_hull_meV_per_atom": 40, "magnetic_order": "none"}, "notes_on_the_results": {"notes": ["The parameters are for atoms at rest. Velocities are for the γ ray of 77.3 keV. The splitting has the sign of eQVzz, for the ground level's tabulated quadrupole moment Q of +547 mb (Stone, IAEA, INDC(NDS)-0833, 2021).", "At Au the isomer shift comes out as +3.43 mm/s.", "By Löwdin's projections in the DFT code, Au's d orbitals hold 9.62 electrons, and dxy + dx²−y² − (dxz + dyz)/2 − dz² is −0.02, with z along the axis of Vzz. These counts move charge from anions to cations, so they compare only between sites with like neighbours, and to about 0.03 electron. A positive imbalance makes Vzz more positive, but uneven p orbitals, which aren't counted, often outweigh it.", "The isomer shift is against a source in Pt, from the density at the nucleus by a straight line that is fitted to the measured shifts of 12 sites. It misses those by nearly a fifth of their range, so the shift isn't given as a value."]}, "run_times": {"this_property": ["r²SCAN+rVV10 single point with electric field gradients (5 atoms, 3,200 k-points): 96 s on 4 vCPUs (Intel Xeon).", "r²SCAN+rVV10 single point with electric field gradients on a coarser k-mesh as a check (5 atoms, 1,350 k-points): 13 s on 4 vCPUs (Intel Xeon).", "r²SCAN+rVV10 single point (5 atoms, 722 k-points): 17 s on 4 vCPUs (AMD EPYC).", "Together these used 8.4 vCPU-minutes."]}}